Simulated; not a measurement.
{"formula": "Cr(NH3)F3", "space_group": "Aem2", "property": "a calculation that gave no result", "of": {"calculation": "the peeling of one layer"}, "method": {"name": "the peeling of one layer, for the crystal as relaxed in r²SCAN+U+rVV10 (U = 1 eV on Cr)", "program": "The DFT code for the ground state"}, "notes": ["The remaining notes are on the crystal's structure and ground state.", "In our tests on five chlorides and bromides, the gap in r²SCAN with a U was up to 1.5 eV too narrow. We have tested no fluoride, whose gap may be several eV too narrow.", "r²SCAN+U+rVV10 can choose the wrong magnetic order, or give one to a crystal that really has none."], "caution": "Some of these results are doubtful; see the notes after them.", "structure": {"cell": {"a": 5.37, "b": 5.388, "c": 9.885}, "sites": [["Cr", "4c", 0.2482, 0.25, 0], ["N", "4c", 0.3057, 0.25, 0.2042], ["H", "4c", 0.4894, 0.25, 0.2318], ["H", "8d", 0.2249, 0.0975, 0.2472], ["F", "4a", 0, 0, 0.0255], ["F", "4b", 0.5, 0, 0.477], ["F", "4c", 0.1934, 0.25, 0.8109]], "relaxed_in": "r²SCAN+U+rVV10 (U = 1 eV on Cr)", "starting_structure": "a guess, made by putting other elements into another crystal's structure, and relaxing or resizing it with learned potentials"}, "ground_state": {"method": "r²SCAN+U+rVV10", "program": "dft", "energy_above_hull_meV_per_atom": 0, "magnetic_order": "antiferromagnetic"}, "notes_on_the_results": {"notes": ["Those differ slightly, which adds to the error of any difference between the runs, and can by itself fail a check.", "One of the crystal's layers was to be taken out into vacuum, but the free layer's band gap or moments differ so much from the crystal's that its magnetic electrons may have settled in another state, so the two energies aren't compared."]}, "run_times": {"this_calculation": ["r²SCAN+U+rVV10 single point, 2 runs (16 atoms, spin-polarised): 15 s (150 k-points) and 16 s (25 k-points, cell with vacuum) on 16 vCPUs (AMD EPYC).", "r²SCAN+U+rVV10 single point (16 atoms, 25 k-points, spin-polarised, cell with vacuum): 2.2 min on 16 vCPUs (AMD EPYC).", "Together these used 43 vCPU-minutes."]}}